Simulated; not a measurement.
{"formula": "C18H13N3", "space_group": "P-1", "property": "spin–orbit splittings at the band edges", "method": {"name": "r²SCAN with spin–orbit coupling", "program": "dft", "known_error": "In our tests on 11 semiconductors with no atom heavier than tellurium, r²SCAN's split-off energies were typically 5% under the measured ones (in Carrier and Wei, arXiv:cond-mat/0403409), while its gaps are usually too narrow, and its spin splittings have had only one test against measurement (Sakano et al., arXiv:1205.3005)."}, "notes": ["The bands, and so the gap, were made self-consistent with spin–orbit coupling, with no atom moved.", "The crystal has an inversion, which with time reversal keeps every level twofold, so no band's spins are split.", "Coordinates of k are in the reciprocal axes of the conventional cell.", "The remaining notes are on the crystal's structure and ground state.", "In a crystal of molecules, the gap in r²SCAN+rVV10 was typically 35 to 45% narrower than by G₀W₀ in our tests."], "structure": {"cell": {"a": 7.206, "b": 8.537, "c": 10.785, "alpha": 77.09, "beta": 89.44, "gamma": 89.04}, "sites": [["C", "2i", 0.0134, 0.4325, 0.1791], ["C", "2i", 0.0218, 0.2887, 0.1381], ["C", "2i", 0.0687, 0.5644, 0.7039], ["C", "2i", 0.1176, 0.8471, 0.6834], ["C", "2i", 0.1363, 0.7085, 0.6343], ["C", "2i", 0.1925, 0.9832, 0.5888], ["C", "2i", 0.1968, 0.796, 0.2232], ["C", "2i", 0.2183, 0.7519, 0.5055], ["C", "2i", 0.2506, 0.9274, 0.4807], ["C", "2i", 0.2484, 0.8319, 0.0959], ["C", "2i", 0.2791, 0.2373, 0.5027], ["C", "2i", 0.3055, 0.6895, 0.3122], ["C", "2i", 0.3326, 0.0358, 0.3811], ["C", "2i", 0.346, 0.1938, 0.3935], ["C", "2i", 0.4073, 0.7632, 0.0533], ["C", "2i", 0.4612, 0.6154, 0.2701], ["C", "2i", 0.4621, 0.8035, 0.9156], ["C", "2i", 0.488, 0.3458, 0.8573], ["H", "2i", 0.0738, 0.5398, 0.1209], ["H", "2i", 0.084, 0.286, 0.0464], ["H", "2i", 0.076, 0.455, 0.6685], ["H", "2i", 0.0724, 0.8498, 0.2542], ["H", "2i", 0.1642, 0.9158, 0.0277], ["H", "2i", 0.2842, 0.3621, 0.5098], ["H", "2i", 0.3829, 1.0003, 0.2966], ["H", "2i", 0.3638, 0.4008, 0.888], ["H", "2i", 0.4169, 0.7103, 0.8677], ["H", "2i", 0.4053, 0.2848, 0.3178], ["H", "2i", 0.3875, 0.1877, 0.0958], ["H", "2i", 0.4557, 0.468, 0.6609], ["H", "2i", 0.3984, 0.9169, 0.8664], ["N", "2i", 0.0419, 0.8518, 0.7952], ["N", "2i", 0.2042, 0.1335, 0.6019], ["N", "2i", 0.2534, 0.6465, 0.4402]], "relaxed_in": "r²SCAN+rVV10", "starting_structure": "a measured one from the Crystallography Open Database"}, "values": {"r²SCAN_gap_without_the_coupling_eV": 2.01, "r²SCAN_gap_with_the_coupling_eV": 2.01, "valence_top_at": "near k = (0.08, 0.5, 0)", "conduction_bottom_at": "near k = (−0.25, 0.5, 0.25)", "valence_spin_splitting_meV": 0, "valence_spin_splitting_coefficient_α_eV_Å": 0, "conduction_spin_splitting_meV": 0, "conduction_spin_splitting_coefficient_α_eV_Å": 0}, "ground_state": {"method": "r²SCAN+rVV10", "program": "dft", "energy_above_hull_meV_per_atom": 213, "magnetic_order": "none"}, "notes_on_the_results": {"notes": ["Without the coupling, neither edge is a threefold level that lies clear of the other bands, so no split-off energy is given.", "The remaining notes are on the crystal's structure and ground state.", "Its volume ends 8% smaller than in the measured structure from which it began. The calculation leaves out thermal and zero-point expansion."]}, "run_times": {"this_property": ["r²SCAN single point, 2 runs (68 atoms): 19 s (18 k-points) and 39 s (72 k-points) on 16 vCPUs (Intel Xeon).", "r²SCAN single point with band energies, 3 runs (68 atoms, 18 k-points): from 29 s (bands at 45 k-points) to 43 s (bands at 95 k-points) on 16 vCPUs (Intel Xeon), summing to 1.9 min.", "r²SCAN+SOC single point with band energies (68 atoms, 18 k-points, with a search for the band edges over many further k-points): 67 s on 16 vCPUs (Intel Xeon).", "Together these used 63 vCPU-minutes."]}}